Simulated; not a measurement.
{"formula": "Ba2ScAsO6", "space_group": "Fm-3m", "property": "elastic stiffness", "method": {"name": "r²SCAN, from the stresses under strains of about 1% with the atoms relaxed, at 0 K", "program": "dft", "known_error": "In our tests of r²SCAN on semiconductors and insulators without moments, the bulk modulus was typically 6% from the measured one (167 crystals), and the shear modulus 4%, mostly too high (57)."}, "notes": ["The constants are the independent ones, in Voigt's notation.", "The first three moduli are a polycrystal's, as Hill's means of Reuss's and Voigt's bounds, and they give the sound speeds and the Debye temperature. The hydrostatic bulk modulus is a single crystal's, in the limit of zero pressure. The minimum conductivity is Cahill's estimate of what vibrations alone would carry in the same solid fully disordered, at high temperature, and isn't the crystal's.", "An elastically stable crystal can still have unstable vibrations.", "The remaining notes are on the crystal's structure and ground state.", "The gap in r²SCAN is typically 20 to 30% too narrow, by our tests."], "values": {"bulk_modulus_GPa": 162, "shear_modulus_GPa": 107, "young_modulus_GPa": 262, "poisson_ratio": 0.23, "elastically_stable": true, "elastic_constants_GPa": {"C11": 278, "C12": 104, "C44": 122}, "density_g_per_cm3": 6.35, "hydrostatic_bulk_modulus_GPa": 162, "bulk_modulus_bounds_GPa": [162, 162], "shear_modulus_bounds_GPa": [105, 108], "universal_anisotropy_index": 0.14, "bulk_over_shear_modulus": 1.52, "young_moduli_along_x_y_z_GPa": [221, 221, 221], "linear_compressibilities_along_x_y_z_per_TPa": [2.06, 2.06, 2.06], "longitudinal_sound_speed_km_per_s": 6.92, "transverse_sound_speed_km_per_s": 4.1, "mean_sound_speed_km_per_s": 4.54, "debye_temperature_K": 577, "minimum_lattice_thermal_conductivity_W_per_m_K": 1.5}, "structure": {"cell": {"a": 8.005}, "sites": [["Ba", "8c", 0.25, 0.25, 0.25], ["Sc", "4a", 0, 0, 0], ["As", "4b", 0.5, 0.5, 0.5], ["O", "24e", 0.2661, 0, 0]], "relaxed_in": "r²SCAN", "starting_structure": "a calculated one from the Open Quantum Materials Database"}, "ground_state": {"method": "r²SCAN", "program": "dft", "energy_above_hull_meV_per_atom": 78, "magnetic_order": "none"}, "run_times": {"this_property": ["r²SCAN relaxation in a fixed cell for the elastic constants, 2 runs (10 atoms, 5×5×5 k-mesh, 4 steps): 13 to 15 s each on 4 vCPUs (AMD EPYC)."]}}